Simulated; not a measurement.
{"formula": "Y3RhPd", "space_group": "P-1", "property": "Bader charges", "method": {"name": "r²SCAN, with Bader's analysis of the density", "program": "our DFT code", "known_error": "In our tests on over 100 crystals, our DFT code's and VASP's mean charges of an element differed by 0.01 e in the median, and by about 0.3 e at most, in perchlorates, where our DFT code's match a calculation with all the electrons."}, "notes": ["Sites are numbered by element in the order of the structure's list, and are given only where an element's atoms differ by 0.05 e or more.", "A Bader charge is not an oxidation state: in a salt it's usually smaller, and in an alloy it also counts how the atoms share the space.", "Our own script averages the atoms' charges, and gives any maximum of the density on a bond between two like atoms of a non-metal or metalloid to those atoms.", "Electrons between the atoms, as in an electride, count as an atom's unless the density has a maximum there."], "structure": {"cell": {"a": 5.546, "b": 5.937, "c": 7.782, "alpha": 80.95, "beta": 77.74, "gamma": 75.31}, "sites": [["Y", "2i", 0.0566, 0.2032, 0.1096], ["Y", "2i", 0.213, 0.2007, 0.539], ["Y", "2i", 0.4301, 0.6324, 0.1906], ["Rh", "2i", 0.4287, 0.8969, 0.8454], ["Pd", "2i", 0.2795, 0.6883, 0.5641]], "relaxed_in": "r²SCAN", "starting_structure": "a calculated one from the Alexandria database"}, "values": {"mean_charges_e": {"Y": 1.41, "Rh": -2.31, "Pd": -1.91}, "charges_of_unlike_sites_e": {"Y1": 1.21, "Y2": 1.58, "Y3": 1.44}, "mean_basin_volumes_Å3": {"Y": 18.9, "Rh": 33.2, "Pd": 30.4}}, "ground_state": {"method": "r²SCAN", "program": "our DFT code", "energy_above_hull_meV_per_atom": 45, "magnetic_order": "none"}, "run_times": {"this_property": ["Our DFT code, r²SCAN single point with Bader charges (10 atoms, 378 k-points): 21 s on 16 vCPUs (AMD EPYC)."]}}